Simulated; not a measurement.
{"what": "The passage of one Y atom through graphene with a divacancy whose 4 rim atoms are replaced by N and O in turn.", "series": ["Metals through graphene with a divacancy whose 4 rim atoms are replaced by N and O in turn (the metal changes)", "Y through openings in graphene (the opening changes)"], "method": "Plane-wave PAW DFT in our DFT code, with a smooth cutoff about 540 eV, Gaussian smearing of 0.05 eV, a dipole correction and a search for lower electronic states at each minimum and top. Structures, and every value that names no other method, are from r²SCAN+rVV10 on a shifted 2×2 k-mesh, at its own lattice constant. The values of HSE06+rVV10, rev-vdW-DF2, RPBE are single points at those structures, and not their own minima or saddles. HSE06's rVV10 has our DFT code's own fitted damping. RPBE has no dispersion. Each value under energies includes the change that r²SCAN+rVV10 gave on a shifted 4×4 k-mesh. The periodic cell is neutral, with one guest, and the sheet free-standing, with no substrate, metal film or field. Energies are static, with no zero-point or thermal terms, and with collinear spin and no spin–orbit coupling.", "search": "The learned potential PET-MAD-S 1.6 proposed the structures: it dropped the atom on up to ten spots of each face (or of one, where they're alike) and put it at 16 random places in the sheet, all within 2.5 Å of the defect's middle, and relaxed 12 ways through, of which 1 had its minima relaxed in DFT. The minima and tops given here were then relaxed in r²SCAN+rVV10, with every atom free and the cell fixed, the tops by a climbing elastic band. The atom was also dropped into the widest channel in r²SCAN+rVV10 itself. The path is the lowest over all those hops, which may be joined through copies by symmetry. Hops that looked far lower than the highest weren't climbed. No path was tried on which the atom stays behind in place of one of the sheet's, so a lower route may exist.", "lab_check": "The barriers are unchecked, as we found no measured one for a metal's passage through a known opening. Against related measurements, mostly on supported sheets or bulk crystals, r²SCAN+rVV10 missed two of our marks. Taking a top under the free atom's energy plus 0.3 eV as passable, it gave 4 of 5 reported outcomes (3 of them inferred with DFT's help), but not the only one that was blocked, Au at bilayer silica. For K on graphene it gave a binding 46% (0.46 eV) stronger, and a height just over 7% lower, than those on graphite, against marks of 25% and 7%. It met our marks on 6 bond lengths in graphene's holes (1.2% off on average; 4 are EXAFS fits of N-doped carbon powders) and on adatoms' sites and magnetism (5 of 6 right, but not Co's site).", "known_errors": "The search can miss a lower path or minimum. A second one, with other random starts and twice the effort, moved 5 of 58 random cases' barriers by over 0.1 eV: one down by 0.4 eV (53%), and four up by 8 to 14%. Another learned potential led DFT to a barrier over 0.1 eV lower in 2 of 27 (by 4 to 5%), and to such a deeper minimum in 1 of 28 (by 7% of its binding). Cells about twice as large moved 10 barriers by 0.05 eV on average (1.5% of their mean, but 45% of the smallest), and their binding energies by up to 7%, though the cases that depend most on the k-mesh weren't among them. In 4 cases VASP, on the same structures, differed by up to 0.02 eV in the barrier (at most 8%) and up to 0.13 eV in the binding energy (29% of that one).", "definitions": "A minimum counts if the guest has pulled none of the sheet's atoms from its place and lies within 3.3 Å of the defect's axis, or else only where no other was found. A landing is the lowest such one that an atom dropped from that side relaxed into, which can lie within the sheet, or at which the proposed paths stopped at over 0.5 Å from the middle on that side, if the way from there has the same top. A barrier is the path's top over that landing, so it leaves out the energy to get away again afterwards. The binding energy is the free atom's and the empty sheet's, less that of the deepest minimum that counts, which needn't lie on the path. A height is over the sheet's middle plane, as that lies about the atom. The solid metal is hcp Y.", "empty_sheet": {"cell": "C66O2N2", "unstrained_lattice_constant_A": 2.455, "faces_are_alike": true, "widest_straight_channel_radius_to_the_nuclei_A": 1.89, "buckling_A": 0.01, "cell_moment_muB": {"r²SCAN+rVV10": 0.0, "HSE06+rVV10": 0.0, "rev-vdW-DF2": 0.0, "RPBE": 0.0}, "work_function_of_the_upper_face_eV": 4.34, "about": "This is the lowest form that was found from starts near the plain cut. One whose atoms have hopped to other sites could be lower.", "largest_move_as_the_opening_relaxed_A": 0.11}, "free_atom_moment_muB": {"r²SCAN+rVV10": 1.0, "HSE06+rVV10": 1.0, "rev-vdW-DF2": 1.0, "RPBE": 1.0}, "outcome": "In r²SCAN+rVV10 the opening holds the atom 4.7 eV more tightly than the perfect sheet does, so getting away costs more than passing. In its deepest minimum the guest has opened a bond of the sheet, and pushed one O 1.9 Å from its site. That minimum still counts, as each atom keeps at least half of its bonds.", "energies": {"binding_energy_eV": {"r²SCAN+rVV10": 6.49, "HSE06+rVV10": 6.32, "rev-vdW-DF2": 6.2, "RPBE": 5.4}, "top_over_the_free_atom_eV": {"r²SCAN+rVV10": -4.59, "HSE06+rVV10": -4.35, "rev-vdW-DF2": -4.33, "RPBE": -3.37}, "deepest_minimum_over_the_solid_metal_eV": {"r²SCAN+rVV10": -2.15}, "top_over_the_solid_metal_eV": {"r²SCAN+rVV10": -0.25}, "deepest_minimum_over_an_adatom_on_the_perfect_sheet_eV": {"r²SCAN+rVV10": -4.74, "HSE06+rVV10": -4.63, "rev-vdW-DF2": -4.5, "RPBE": -4.45}, "top_over_an_adatom_on_the_perfect_sheet_eV": {"r²SCAN+rVV10": -2.84, "HSE06+rVV10": -2.66, "rev-vdW-DF2": -2.63, "RPBE": -2.42}}, "landing_from_above": {"nearest_neighbours_A": {"O": [2.12, 2.5], "N": [2.24, 2.25], "C": [2.3, 2.6, 2.84]}, "guest_hirshfeld_moment_muB": 0.0, "guest_bader_charge_e": 2.09, "sheet_bonds_opened": ["C–O from 1.37 to 2.75 Å"], "largest_move_of_a_sheet_atom_A": 1.87, "cell_moment_muB": {"r²SCAN+rVV10": 0.0, "HSE06+rVV10": 0.0, "rev-vdW-DF2": 0.0, "RPBE": 0.0}, "work_function_of_the_upper_face_eV": 4.1}, "top_of_the_path": {"height_A": -1.05, "nearest_neighbours_A": {"O": [2.15, 2.23], "N": [2.2, 2.21], "C": [2.6, 2.64]}, "guest_hirshfeld_moment_muB": 0.05, "guest_bader_charge_e": 2.09, "largest_move_of_a_sheet_atom_A": 0.8, "cell_moment_muB": {"r²SCAN+rVV10": 1.0, "HSE06+rVV10": 1.0, "rev-vdW-DF2": 1.0, "RPBE": 1.0}, "work_function_of_the_upper_face_eV": 3.99, "energy_of_bending_the_sheet_alone_eV": 2.76}, "path": {"about": "From above to below, in r²SCAN+rVV10, without the finer mesh. Energies count from the landing from above, and the images' include the smearing's entropy.", "steps": [{"minimum_eV": 0.0, "height_A": 0.73, "nearest_neighbours_A": {"O": [2.12, 2.5], "N": [2.24, 2.25], "C": [2.3, 2.6, 2.84]}}, {"hop": "a copy of another by symmetry", "top_eV": 1.51, "images_height_A": [0.73, 0.29, -0.6, -0.99, -1.13], "images_eV": [0.0, 0.29, 0.58, 1.51, 1.09], "images_cell_moment_muB": [0.0, 0.0, 0.0, 0.0, 1.0]}, {"minimum_eV": 1.09, "height_A": -1.13, "nearest_neighbours_A": {"N": [2.19, 2.22], "O": [2.25, 2.3], "C": [2.67, 2.68]}}, {"hop": "climbed", "top_eV": 1.91, "images_height_A": [-1.13, -1.05, -0.13, 1.01, 1.13], "images_eV": [1.09, 1.91, 0.36, 1.05, 1.09], "images_cell_moment_muB": [1.0, 1.0, 0.0, 0.9, 1.0], "its_dips_relaxed": [{"minimum_eV": 0.36, "height_A": -0.14, "nearest_neighbours_A": {"O": [2.12, 2.59], "N": [2.2, 2.25], "C": [2.39, 2.45, 2.58]}}]}, {"minimum_eV": 1.09, "height_A": 1.13, "nearest_neighbours_A": {"N": [2.19, 2.22], "O": [2.25, 2.3], "C": [2.67, 2.68]}}, {"hop": "climbed", "top_eV": 1.51, "images_height_A": [1.13, 0.99, 0.6, -0.29, -0.73], "images_eV": [1.09, 1.51, 0.58, 0.29, 0.0], "images_cell_moment_muB": [1.0, 0.0, 0.0, 0.0, 0.0]}, {"minimum_eV": 0.0, "height_A": -0.73, "nearest_neighbours_A": {"O": [2.12, 2.5], "N": [2.24, 2.25], "C": [2.3, 2.6, 2.84]}}], "crosses_this_far_from_the_axis_A": 0.7, "higher_paths_tops_eV": [2.07]}, "structures": {"about": "Cartesian positions in Å, from r²SCAN+rVV10, of the guest and of 24 of the sheet's atoms about its way.", "cell": [[14.728, 0.0, 0.0], [-7.364, 12.755, 0.0], [0.0, 0.0, 14.0]], "empty": ["C -1.78 2.49 0.00", "O -0.57 1.84 0.00", "C -1.82 3.90 0.00", "C 1.82 -3.90 0.00", "O 0.57 -1.84 0.00", "C 1.78 -2.49 0.00", "N 1.84 0.41 0.00", "C 2.99 -0.27 0.00", "C 0.62 2.51 0.00", "C 1.84 1.75 0.00", "C -0.61 4.62 0.00", "C 0.63 3.90 0.00", "C 2.97 -1.73 0.00", "C 4.28 0.38 0.00", "C 3.06 2.50 0.00", "C 4.29 1.79 0.00", "C -4.28 -0.38 0.00", "C -3.06 -2.50 0.00", "C -2.99 0.27 0.00", "N -1.84 -0.41 0.00", "C -2.97 1.73 0.00", "C -0.63 -3.90 0.00", "C -1.84 -1.75 0.00", "C -0.62 -2.51 0.00"], "landing_from_above": ["Y 0.06 0.53 0.92", "C -1.96 2.53 0.83", "O -1.18 2.05 1.76", "C -1.84 3.89 0.37", "C 1.83 -3.88 0.03", "O 0.58 -1.81 0.22", "C 1.82 -2.48 0.04", "N 1.94 0.42 -0.31", "C 3.07 -0.29 -0.23", "C 0.68 2.42 -0.23", "C 1.94 1.81 -0.34", "C -0.60 4.56 0.16", "C 0.64 3.83 -0.07", "C 3.02 -1.73 -0.09", "C 4.33 0.37 -0.26", "C 3.15 2.51 -0.31", "C 4.35 1.79 -0.29", "C -4.29 -0.37 0.09", "C -3.07 -2.50 0.06", "C -3.06 0.31 0.27", "N -1.88 -0.39 0.28", "C -3.08 1.75 0.38", "C -0.62 -3.90 0.04", "C -1.85 -1.76 0.15", "C -0.64 -2.50 0.12"], "top_of_the_path": ["Y 0.09 0.30 -1.10", "C -1.83 2.51 0.07", "O -0.59 1.83 0.39", "C -1.82 3.89 0.07", "C 1.83 -3.89 -0.05", "O 0.42 -1.80 -0.79", "C 1.87 -2.51 0.13", "N 1.86 0.39 0.21", "C 3.05 -0.31 0.18", "C 0.65 2.52 0.15", "C 1.86 1.77 0.19", "C -0.60 4.62 0.12", "C 0.63 3.92 0.12", "C 3.03 -1.74 0.11", "C 4.29 0.36 0.15", "C 3.09 2.50 0.13", "C 4.31 1.79 0.12", "C -4.28 -0.36 -0.07", "C -3.10 -2.51 -0.13", "C -3.04 0.30 -0.16", "N -1.88 -0.42 -0.40", "C -3.01 1.73 -0.04", "C -0.63 -3.90 -0.24", "C -1.89 -1.80 -0.31", "C -0.70 -2.51 -0.43"]}, "run_times": ["relaxation with r²SCAN+rVV10 in our DFT code (2 atoms): 4 s on 8 vCPUs (AMD EPYC).", "starting structures, relaxed by the learned potential PET-MAD-S 1.6 (70 atoms): 54 s on 4 vCPUs (AMD EPYC).", "r²SCAN+rVV10 relaxations in our DFT code, with searches for lower electronic states, 9 runs (70 to 71 atoms): 152 to 467 s each on 16 vCPUs (AMD EPYC, Intel Xeon).", "a search for resting places and paths, by the learned potential PET-MAD-S 1.6 (71 atoms): 686 s on 8 vCPUs (Intel Xeon).", "r²SCAN+rVV10 climbing elastic band in our DFT code, with a search for lower electronic states at its top, 3 runs (71 atoms): 1,164 to 1,949 s each on 16 vCPUs (AMD EPYC, Intel Xeon).", "single points in our DFT code, with searches for lower electronic states, by r²SCAN+rVV10, rev-vdW-DF2, RPBE, 4 runs (1 to 71 atoms): 76 to 367 s each on 16 vCPUs (AMD EPYC).", "HSE06+rVV10 single point in our DFT code, started from r²SCAN+rVV10's, with searches for lower electronic states, 2 runs (71 atoms): 27 to 35 s each on one H100.", "single points in our DFT code, with searches for lower electronic states, by r²SCAN+rVV10 (70 atoms): 203 s on 16 vCPUs (Intel Xeon).", "HSE06+rVV10 single point in our DFT code, started from r²SCAN+rVV10's, with searches for lower electronic states, 2 runs (1 to 70 atoms): 15 to 43 s each on one H200.", "r²SCAN+rVV10 relaxation of the solid metal in our DFT code (2 atoms): 49 s on 8 vCPUs (AMD EPYC)."]}